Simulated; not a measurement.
{"formula": "Ce5AcN6", "space_group": "C2/m", "property": "relaxed structure and formation energy", "method": {"name": "r²SCAN", "program": "dft", "known_error": "On compounds other than oxides and halides in our tests, it missed measured formation enthalpies by 0.06 eV per atom and volumes by 1.6% on average."}, "notes": ["A learned potential took the relaxation's first steps, and DFT finished it. No distortion of lower symmetry was looked for, except any that an order of spins or orbitals brings, so the crystal may be unstable against one.", "The values with spin–orbit coupling rest on a further run, with no atom moved and the spins started along c. All the others leave it out.", "The hull is built from a list of measured and predicted phases of these elements, in the same method. Most of those were relaxed by a learned potential and then loosely by DFT, which in a few left the potential's cell as it was.", "The states at the Fermi level are averaged over about 0.1 eV.", "A label such as Ce1 counts that element's sites, in the structure's order.", "The formation energy is relative to fcc Ce, fcc Ac and N₂ molecules.", "Our list of phases has no other structure of this formula, so none was compared.", "r²SCAN leaves the 4f electron of trivalent Ce at the Fermi level, which can make an insulator a metal. A partly filled 4f shell has several states in r²SCAN, and a calculation can end in one that is up to 0.1 eV per atom above the lowest.", "Actinium has no stable isotope, so this crystal is radioactive.", "r²SCAN can give a metal moments that are too large, or that the real one lacks, and can choose the wrong order.", "The moment on Ce is the spin alone, without the orbital moment, which opposes the spin and is usually larger."], "caution": "Some of these results are doubtful; see the notes after them.", "structure": {"cell": {"a": 6.317, "b": 10.933, "c": 6.308, "beta": 109.48}, "sites": [["Ce", "2a", 0, 0, 0], ["Ce", "4g", 0, 0.3316, 0], ["Ce", "4h", 0, 0.1663, 0.5], ["Ac", "2d", 0, 0.5, 0.5], ["N", "4i", 0.2321, 0, 0.757], ["N", "8j", 0.2369, 0.1758, 0.2392]], "relaxed_in": "r²SCAN", "before_relaxation": {"source": "a calculated one from the Alexandria database", "space_group": "C2/m", "cell": {"a": 6.279, "b": 10.869, "c": 6.27, "beta": 109.46}, "sites": [["Ce", "2a", 0, 0, 0], ["Ce", "4g", 0, 0.3324, 0], ["Ce", "4h", 0, 0.1666, 0.5], ["Ac", "2d", 0, 0.5, 0.5], ["N", "4i", 0.2289, 0, 0.7584], ["N", "8j", 0.2348, 0.1777, 0.2383]]}}, "values": {"formation_energy_eV_per_atom": -1.609, "energy_above_hull_meV_per_atom": 23, "cohesive_energy_eV_per_atom": 5.95, "band_gap_eV": 0.0, "states_at_fermi_level_per_eV_per_atom": 0.9, "unenhanced_sommerfeld_coefficient_mJ_per_K2_per_mol_of_atoms": 2.12, "density_g_per_cm3": 8.18, "volume_Å3_per_atom": 17.12, "magnetic_order": "ferromagnetic", "kind_of_order_is_decided_in_this_method": false, "net_moment_μB_per_formula_unit": 3.55, "formation_energy_with_spin_orbit_eV_per_atom": -1.612, "band_gap_with_spin_orbit_eV": 0.0, "states_at_fermi_level_with_spin_orbit_per_eV_per_atom": 0.9, "dimensions_of_bonding": 3, "is_polar": false, "nearest_neighbours_Å": {"Ce–N": 2.43, "Ac–N": 2.71}, "neighbours": {"Ce1": "6 N (2 at 2.45 and 4 at 2.59 Å), 10 Ce (2 at 3.63, 4 at 3.64 and 4 at 3.66 Å) and 2 Ac at 3.64 Å [CeN₆ octahedron, angles 84 to 96°]", "Ce2": "6 N (2 at 2.43, 2 at 2.59 and 2 at 2.62 Å), 10 Ce at 3.63 to 3.68 Å and 2 Ac at 3.65 Å [CeN₆ octahedron, angles 87 to 95°]", "Ce3": "6 N (2 at 2.55 and 4 at 2.57 Å), 9 Ce (7 at 3.64 and 2 at 3.65 Å) and 3 Ac (2 at 3.64 and 1 at 3.65 Å) [CeN₆ octahedron, angles 87 to 96°]", "Ac": "6 N at 2.71 Å and 12 Ce (6 at 3.64 and 6 at 3.65 Å) [AcN₆ octahedron]", "N1": "5 Ce (1 at 2.45, 2 at 2.55 and 2 at 2.62 Å) and 1 Ac at 2.71 Å", "N2": "5 Ce (1 at 2.43, 2 at 2.57 and 2 at 2.59 Å) and 1 Ac at 2.71 Å"}, "lowest_mixture_of_other_formulas": [{"formula": "CeN", "space_group": "Fm-3m", "share_of_atoms": 0.833, "formation_energy_eV_per_atom": -1.7, "structure_is_from": "the Materials Project"}, {"formula": "AcN", "space_group": "P6_3mc", "share_of_atoms": 0.167, "formation_energy_eV_per_atom": -1.291, "structure_is_from": "the Materials Project"}], "energy_above_that_mixture_meV_per_atom": 23}, "notes_on_the_results": {"notes": ["Through their 6 N, Ce1 and Ce2 each share edges with 10 Ce and 2 Ac, and corners with 4 Ce (Ce–N–Ce 174°) and 2 Ac. Through its 6 N, Ce3 shares edges with 9 Ce and 3 Ac, and corners with 6 Ce (Ce–N–Ce 174°). Through its 6 N, Ac shares edges with 12 Ce, and corners with 6 Ce.", "The magnetic order is undecided, since the lowest states are too close to rank with confidence."]}, "run_times": {"relaxation_and_ground_state": ["The learned potential PET-MAD, first guess at the structure, which DFT may not use (12 atoms): 14 s on 4 vCPUs (AMD EPYC).", "r²SCAN single point, 2 runs (12 atoms): 63 s (240 k-points, light settings) and 72 s (60 k-points, spin-polarised) on 4 vCPUs (Intel Xeon).", "r²SCAN single point, 36 runs (spin-polarised): from 24 s to 4.4 min (both of those: 12 atoms, 240 k-points, light settings) on 16 vCPUs, summing to 58 min.", "r²SCAN relaxation (12 atoms, 6×6×6 k-mesh, spin-polarised, 9 steps): 2.4 min on 16 vCPUs (AMD EPYC).", "r²SCAN single point with band energies (12 atoms, 8×8×8 k-mesh, bands at 306 k-points, spin-polarised): 1.8 min on 16 vCPUs (AMD EPYC).", "r²SCAN single point with density of states (12 atoms, 5×5×5 k-mesh, 10×10×10 k-mesh for the density of states, spin-polarised): 37 s on 16 vCPUs (AMD EPYC).", "r²SCAN+SOC single point with density of states (12 atoms, 5×5×5 k-mesh, 10×10×10 k-mesh for the density of states): 4.7 min on 16 vCPUs (AMD EPYC).", "Together these used 18 vCPU-hours."]}}